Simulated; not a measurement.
{"fragment": "CH2", "formula": "CH2", "face": "ε-TaN(10-11)", "about": "Part of a network of reactions for the thermal atomic layer deposition of TaN on itself. The slab was cut from the crystal at rev-vdW-DF2's lattice (a = 5.210, c = 2.913 Å), and is 9.2 Å thick, with its lowest 58% of atoms held and N outermost. In rev-vdW-DF2 it had the lowest surface energy of 12 endings with the film's own formula, of 4 low-index faces that aren't polar, each in its smallest cell. In rev-vdW-DF2's tests of this slab with Cl, CO and an adatom, a finer k-mesh than the energies' moved an energy of adsorption by up to 0.02 eV (0.7%), a wider cell (where the site was the same) by 0.006 eV (0.3%), and more held layers by 0.03 eV (1.1%), where the percentages are of those energies' mean size. Vibrations are taken on a rigid slab, so by the reduced mass the stretch of a bond to one of its N, other than H's, can be a quarter or more too low. The film is taken to be this form of the crystal, though it may grow in another, or be amorphous.", "method": "Plane-wave PAW DFT. rev-vdW-DF2 made the structures and vibrations, from starts that learned potentials proposed, and r²SCAN+rVV10, optB88-vdW and RPBE are single points on those structures. optB88-vdW is close kin to rev-vdW-DF2, so their agreement shows little, and RPBE has no dispersion, so it binds large fragments too weakly. A star marks what is adsorbed. Each fragment is alone in its cell on a clean face, where a film that grows is crowded and rough. Energies are electronic, with no zero-point energy unless they say so. The slab is Ta48N48, with its lowest 56 atoms held, in a cell of 1.12 nm² by 25 Å, with a dipole correction. Its k-mesh is 2×2 shifted for structures and 3×3 shifted for energies, which are extrapolated from a Gaussian smearing of 0.2 eV. Each energy had a search for lower electronic states. rev-vdW-DF2's also tested for a magnet, and the other methods have spin only where it found one. Free molecules and solids were relaxed in rev-vdW-DF2 too, in cells and meshes of their own, and each method has one cutoff for them and the slab. Atoms count as bonded within 1.22 times the sum of their covalent radii plus 0.1 Å, and hollows of different stacking aren't told apart. Wavenumbers are with the slab held still, so by the reduced mass the stretch of a bond to one of its atoms is too low, by up to about half where that atom is much the lighter.", "search": "The learned potential PET-MAD relaxed 32 starts, which were made by docking it at random sites. It then tried 16 changes to the lowest. Another learned potential relaxed 96 more starts. DFT relaxed 3 of the proposed structures.", "known_errors": ["Against 9 binding energies of H, O and small molecules on Ru, Rh and Ir, derived from measurements, the mean absolute error was 0.33 eV (29% of the mean size) in rev-vdW-DF2, 0.49 (43%) in r²SCAN+rVV10, 0.33 (29%) in optB88-vdW and 0.29 (25%) in RPBE. In rev-vdW-DF2, all of them were too strong. RPBE's error is mostly that of NH₃ and two alkanes, which it binds too weakly or not at all. In rev-vdW-DF2, 7 differences between them of over 0.2 eV (0.61 on average) were 25% off, and 100% had the right sign. So rev-vdW-DF2 missed our pass mark (0.2 eV and 25%, with differences under 50% off and 85% right in sign). Trends between faces are barely tested. No measured case had a halogen, a precursor or a large ligand, or was on Mo or a compound.", "A random 75 early fragments were searched again, about three times as hard and from another seed. In rev-vdW-DF2 that found a state over 0.1 eV lower (3% of a mean formation energy) in 6 of them, by at most 0.8 eV. The larger ones among them had had about 50 to 65 starts on PET-MAD, where later ones have 112."], "formation_energy_eV": {"reaction": "CH4(g) → CH2* + H2(g)", "rev-vdW-DF2": 0.02, "r²SCAN+rVV10": 0.02, "optB88-vdW": 0.0, "RPBE": 0.46, "range": "0.46 eV, 368% of their mean size (0.02 eV without RPBE)", "signs": "too near zero to tell"}, "in_rev-vdW-DF2": {"bonded": "C to 3 Ta; H to 1 Ta", "bonds_to_the_slab_Å": {"C1–Ta(s)": [2.14, 2.45, 2.55], "H3–Ta(s)": [2.06]}, "own_bonds_Å": {"C1–H2": 1.1, "C1–H3": 1.16}, "bader_charge_e": -0.91, "bader_charges_e": {"C1": -0.91, "H2": 0.06, "H3": -0.06}, "work_function_eV": {"clean": 4.28, "with_it": 4.2}, "d_band_centre_of_the_bonded_atoms_when_clean_eV": 0.94, "largest_move_of_a_slab_atom_Å": 0.16, "wavenumbers_cm-1": "211 278 471 550 636 749 1425 2382 3016", "poses_and_their_eV_above_it_on_the_structures_mesh": [["C to 3 Ta; H to 1 Ta", 0.0], ["C to 2 Ta", 0.18], ["C to 2 Ta", 0.26]], "structure_Å": "C1 0.00 0.00 0.68; H2 0.18 -0.77 1.43; H3 0.03 0.94 1.36; Ta(s) 1.52 -0.80 -1.21; Ta(s) -1.83 -0.76 -0.77; Ta(s) 0.22 1.77 -0.52"}, "run_times": ["a search for a fragment's poses with the learned potential PET-MAD (99 atoms): 116 s on 16 vCPUs (AMD EPYC).", "relaxations with a learned potential, and not DFT (99 atoms): 12 s on one shared H100.", "rev-vdW-DF2 relaxation of a slab, 4 runs (96 to 99 atoms): 72 to 225 s each on 16 vCPUs (AMD EPYC, Intel Xeon).", "rev-vdW-DF2 single point on a slab, with a search for lower electronic states, 3 runs (96 to 99 atoms): 51 to 1,028 s each on 16 vCPUs (Intel Xeon).", "r²SCAN+rVV10 single point on a slab, with a search for lower electronic states, 2 runs (96 to 99 atoms): 395 to 514 s each on 16 vCPUs (Intel Xeon).", "optB88-vdW single point on a slab, with a search for lower electronic states, 2 runs (96 to 99 atoms): 78 to 90 s each on 16 vCPUs (AMD EPYC).", "RPBE single point on a slab, with a search for lower electronic states, 2 runs (96 to 99 atoms): 126 to 153 s each on 16 vCPUs (AMD EPYC, Intel Xeon).", "rev-vdW-DF2 force constants of an adsorbate by finite differences in the DFT code (99 atoms): 479 s on 16 vCPUs (AMD EPYC)."]}